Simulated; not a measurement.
{"molecule": "C3H8", "what": "How propane ionises, takes up an electron and breaks into ions, in the gas", "formula": "C3H8", "smiles": "CCC", "about": "Each species is calculated as one molecule in vacuum, in its lowest form found. Molecules are chosen to fill series, and some have never been made.", "series": ["The ions of fluoropropanes, in the gas", "The ions of alkanes, in the gas", "Ions by the loss of CH3 from fluoropropanes, in the gas", "Ions by the loss of CH3 from alkanes, in the gas", "Ions by the loss of H from fluoropropanes, in the gas", "Ions by the loss of H from alkanes, in the gas"], "method": {"program": "PySCF 2.15.1, with density fitting. Our own code converges most of its orbitals, by direct minimisation, moves the atoms, and does some of its sums in a faster order.", "structures": "Relaxed in ωB97X-D3(BJ) and def2-TZVP (def2-SVP on C and H past 12 atoms), with core potentials beyond Kr, and with diffuse s and p functions for an anion. Differences of its forces gave the harmonic vibrations. Hirshfeld's charges and spins rest on spherical, spin-restricted Hartree–Fock atoms in their ground configurations, with fractional fillings.", "search": "A neutral's shapes, conformers and spins were searched with the learned potential OrbMol-v2, and then with DFT. Each ion was relaxed in its likely spins, first in def2-SVP, from the neutral's structure, from forms that the potential proposed and, with up to 8 atoms, from stretched and bent ones. It's the lowest form that any start reached, even if its bonds changed. Other isomers weren't searched for, and may lie lower.", "energies": "Differences of single points on those structures, with all electrons and scalar relativity (X2C), in x2c-TZVPPall with diffuse s, p and d functions (on H, x2c-TZVPall with a diffuse s). Each electronic state is the lowest found in ωB97X-D3(BJ), and the other methods start from it. Open shells are unrestricted, and so is a singlet where that was found to lower it. The main method is ωB97M-V, whose VV10 term is added after convergence, and B2GP-PLYP is a double hybrid. Each species has the spin that is lowest in ωB97M-V, unless all three other functionals put another lower. PBE0, and r²SCAN more so, tend to spread a hole or an extra electron too widely, which makes such ions too stable. An anion counts only if it holds its electron, in ωB97M-V and at its own structure, since the energy of one that doesn't depends on the basis.", "CCSD(T)": "On BHandHLYP's determinant of the same state, in x2c-QZVPPall with diffuse s to f functions (on H, x2c-TZVPPall with diffuse s and p). The empty orbitals are cut to the natural ones with fillings over about 10⁻⁴, and MP2 adds the rest. The valence is correlated, with the outer core of groups 1 to 12 and the filled d shell of groups 13 and 14. It isn't extrapolated to a complete basis.", "shared_terms": "Every method's value includes the same spin–orbit shift, from two-component X2C with Boettger's screening, in a split-valence basis, with 30% exact and 70% non-collinear Slater exchange, whose spin part is scaled where a transition metal's spin would otherwise change. In tests that scaling itself lowered a state by up to 0.14 eV (2% of an ionisation energy), and which states had it isn't recorded. The shift can also miss much of a degenerate level's lowering, which matters most in small radicals of heavy metals. Adiabatic values and thresholds are for 0 K, with the same unscaled zero-point energies. Vertical ones have none. An affinity is positive where the anion lies below the neutral.", "neutrals_whose_search_was_refined_in_PBE0-D3(BJ)_in_dft": ["C3H8", "C2H5", "CH3", "iPr", "nPr"]}, "checks_against_measurements": ["On 58 measured vertical ionisation energies of main-group molecules (all closed-shell, and mostly halides, hydrides and organics), ωB97M-V is off by a mean of 0.14 eV (1.3%), which passes the limit of 3% that was set beforehand, as do its trends. Its mean signed error is -0.7%, and its largest is 0.64 eV. Its differences between related molecules are 8% off, and 123 of the 123 that are clearly not zero have the right sign. The other methods' mean errors are PBE0-D3(BJ) 2.6% on 58, r²SCAN-D4 3.9% on 58, B2GP-PLYP-D3(BJ) 1.5% on 58, CCSD(T) 0.8% on 57.", "On 34 measured adiabatic ionisation energies of main-group molecules (mostly small hydrides, halides and alkyls, and none of Ga, In, Sn or Zn), ωB97M-V is off by a mean of 0.16 eV (1.6%), which passes the limit of 3% that was set beforehand, as do its trends. Its mean signed error is -1.5%, and its largest is 0.49 eV. Its differences between related molecules are 6% off, and 62 of the 63 that are clearly not zero have the right sign. The other methods' mean errors are PBE0-D3(BJ) 2.0% on 52, r²SCAN-D4 2.6% on 52, B2GP-PLYP-D3(BJ) 1.4% on 52, CCSD(T) 0.7% on 52. Cases that ωB97M-V was probably fitted to don't count for it.", "On 16 measured thresholds of dissociative ionisation (of halomethanes, three hydrides and three carbonyls), ωB97M-V is off by a mean of 0.25 eV (2.1%), which passes the limit of 3% that was set beforehand, as do its trends. Its mean signed error is -2.1%, and its largest is 0.86 eV. Its differences between related molecules are 8% off, and 20 of the 21 that are clearly not zero have the right sign. The other methods' mean errors are PBE0-D3(BJ) 0.8% on 16, r²SCAN-D4 2.1% on 16, B2GP-PLYP-D3(BJ) 4.0% on 16, CCSD(T) 1.0% on 14.", "Vertical affinities and the other thresholds have no check of their own."], "check_of_the_search": "120 of these molecules, of up to 25 atoms, were drawn at random and calculated again from other starts, with twice the search. Of 63 main-group ones, 59 kept their ionisation energies and adiabatic affinity within 0.05 eV (about 0.5% of an ionisation energy), and in 1 a value changed by over 0.2 eV or only one search found the ion. Of 57 with a transition metal, 54 kept their ionisation energies and adiabatic affinity within 0.05 eV (about 0.5% of an ionisation energy), and in none a value changed by over 0.2 eV or only one search found the ion.", "check_in_a_second_code": "Psi4 1.11 repeated ωB97M-V's single points for 56 small molecules drawn at random, from its own first guess and with no search for the electronic state. Of 99 adiabatic ionisation energies and affinities, 88 agree within 0.02 eV (about 0.2% of an ionisation energy, or 1% of an affinity), and 9 differ by over 0.1 eV. In 8 of those Psi4's total energies are the higher, as they would be if it stopped in a higher state. The median difference is 0.3 meV. ", "doubts": ["Some of these results are doubtful; see the notes after them."], "ionisation": {"vertical_ionisation_energy": {"eV": {"ωB97M-V": 11.73, "PBE0-D3(BJ)": 11.5, "r²SCAN-D4": 11.28, "B2GP-PLYP-D3(BJ)": 11.86, "CCSD(T)": 12.12}, "agreement": "They agree on its sign, and span 0.84 eV (7% of ωB97M-V's).", "of_which_eV": {"spin–orbit": 0.0}}, "adiabatic_ionisation_energy": {"eV": {"ωB97M-V": 10.68, "PBE0-D3(BJ)": 10.55, "r²SCAN-D4": 10.42, "B2GP-PLYP-D3(BJ)": 10.71, "CCSD(T)": 10.84}, "agreement": "They agree on its sign, and span 0.42 eV (4% of ωB97M-V's).", "of_which_eV": {"zero-point": -0.15, "spin–orbit": 0.0}}, "the_ion's_relaxation_from_the_neutral's_structure_in_ωB97M-V_eV": -0.9, "the_orbital_that_is_emptied_in_ωB97M-V": {"percent_on": {"C 2p": 53, "H 1s": 46}, "rms_radius_Å": 1.7, "without_that_electron_it_is_a": "doublet"}}, "attachment": {"notes": ["At the neutral's structure, C3H8⁻ isn't bound in these calculations, so no vertical affinity is given.", "No form of C3H8⁻ was found that holds its electron and lies less than 1 eV above C3H8, in ωB97X-D3(BJ) and without zero-point energy."]}, "breaking": {"a_threshold_is": "The least energy that an electron has to bring, for two parts at rest in their lowest forms. An ion can appear later than that, since no barrier or rate of breaking is calculated, and attachment happens only at the molecule's resonances, which aren't calculated either. A negative threshold means that the step gives out energy. To break a bond into neutrals or an ion pair, an electron usually has to excite the molecule first, which can take several eV more than the energy given. Only the breaks that are listed were calculated, and another, such as one within a ligand or the loss of H2 or HX, may need less.", "breaks": [{"parts": [{"species": "C2H5", "name": "ethyl radical", "spins": {"C2H5": "doublet", "C2H5⁺": "singlet", "C2H5⁻": "singlet"}, "in_ωB97M-V_eV": {"adiabatic ionisation energy": 7.99, "adiabatic electron affinity": -0.24}}, {"species": "CH3", "name": "methyl radical", "spins": {"CH3": "doublet", "CH3⁺": "singlet", "CH3⁻": "singlet"}, "in_ωB97M-V_eV": {"adiabatic ionisation energy": 9.74, "adiabatic electron affinity": 0.05}}], "thresholds": [{"bond dissociation energy at 0 K": "C3H8 → C2H5 + CH3", "eV": {"ωB97M-V": 3.77, "PBE0-D3(BJ)": 3.65, "r²SCAN-D4": 3.37, "B2GP-PLYP-D3(BJ)": 3.65, "CCSD(T)": 3.74}, "agreement": "They agree on its sign, and span 0.40 eV (11% of ωB97M-V's).", "of_which_eV": {"zero-point": -0.4, "spin–orbit": 0.0}}, {"dissociative ionisation": "e⁻ + C3H8 → C2H5⁺ + CH3 + 2 e⁻", "eV": {"ωB97M-V": 11.76, "PBE0-D3(BJ)": 11.82, "r²SCAN-D4": 11.66, "B2GP-PLYP-D3(BJ)": 11.74, "CCSD(T)": 11.83}, "agreement": "They agree on its sign, and span 0.17 eV (1% of ωB97M-V's).", "of_which_eV": {"zero-point": -0.36, "spin–orbit": 0.0}, "dissociation_energy_of_C3H8⁺_into_these_in_ωB97M-V_eV": 1.08}, {"dissociative ionisation": "e⁻ + C3H8 → C2H5 + CH3⁺ + 2 e⁻", "eV": {"ωB97M-V": 13.5, "PBE0-D3(BJ)": 13.65, "r²SCAN-D4": 13.52, "B2GP-PLYP-D3(BJ)": 13.43, "CCSD(T)": 13.55}, "agreement": "They agree on its sign, and span 0.22 eV (2% of ωB97M-V's).", "of_which_eV": {"zero-point": -0.35, "spin–orbit": 0.0}, "dissociation_energy_of_C3H8⁺_into_these_in_ωB97M-V_eV": 2.82}, {"dissociative attachment": "e⁻ + C3H8 → C2H5⁻ + CH3", "eV": {"ωB97M-V": 4.01, "PBE0-D3(BJ)": 4.04, "r²SCAN-D4": 3.81, "B2GP-PLYP-D3(BJ)": 3.99, "CCSD(T)": 3.96}, "agreement": "They agree on its sign, and span 0.23 eV (6% of ωB97M-V's).", "of_which_eV": {"zero-point": -0.43, "spin–orbit": 0.0}}, {"dissociative attachment": "e⁻ + C3H8 → C2H5 + CH3⁻", "eV": {"ωB97M-V": 3.71, "PBE0-D3(BJ)": 3.73, "r²SCAN-D4": 3.5, "B2GP-PLYP-D3(BJ)": 3.7, "CCSD(T)": 3.69}, "agreement": "They agree on its sign, and span 0.23 eV (6% of ωB97M-V's).", "of_which_eV": {"zero-point": -0.43, "spin–orbit": 0.0}}, {"ion pair": "e⁻ + C3H8 → C2H5⁺ + CH3⁻ + e⁻", "eV": {"ωB97M-V": 11.71, "PBE0-D3(BJ)": 11.89, "r²SCAN-D4": 11.79, "B2GP-PLYP-D3(BJ)": 11.79, "CCSD(T)": 11.78}, "agreement": "They agree on its sign, and span 0.18 eV (2% of ωB97M-V's).", "of_which_eV": {"zero-point": -0.39, "spin–orbit": 0.0}}]}, {"parts": [{"species": "iPr", "name": "isopropyl radical", "spins": {"iPr": "doublet", "iPr⁺": "singlet", "iPr⁻": "singlet"}, "in_ωB97M-V_eV": {"adiabatic ionisation energy": 7.24, "adiabatic electron affinity": -0.29}}, {"species": "H", "name": "hydrogen atom", "spins": {"H": "doublet", "H⁺": "singlet", "H⁻": "singlet"}, "in_ωB97M-V_eV": {"adiabatic ionisation energy": 13.45, "adiabatic electron affinity": 0.76}}], "thresholds": [{"bond dissociation energy at 0 K": "C3H8 → iPr + H", "eV": {"ωB97M-V": 4.13, "PBE0-D3(BJ)": 3.96, "r²SCAN-D4": 3.89, "B2GP-PLYP-D3(BJ)": 4.06, "CCSD(T)": 4.16}, "agreement": "They agree on its sign, and span 0.27 eV (7% of ωB97M-V's).", "of_which_eV": {"zero-point": -0.42, "spin–orbit": 0.0}}, {"dissociative ionisation": "e⁻ + C3H8 → iPr⁺ + H + 2 e⁻", "eV": {"ωB97M-V": 11.37, "PBE0-D3(BJ)": 11.34, "r²SCAN-D4": 11.31, "B2GP-PLYP-D3(BJ)": 11.39, "CCSD(T)": 11.57}, "agreement": "They agree on its sign, and span 0.26 eV (2% of ωB97M-V's).", "of_which_eV": {"zero-point": -0.41, "spin–orbit": 0.0}, "dissociation_energy_of_C3H8⁺_into_these_in_ωB97M-V_eV": 0.69}, {"dissociative ionisation": "e⁻ + C3H8 → iPr + H⁺ + 2 e⁻", "eV": {"ωB97M-V": 17.58, "PBE0-D3(BJ)": 17.6, "r²SCAN-D4": 17.49, "B2GP-PLYP-D3(BJ)": 17.64, "CCSD(T)": 17.76}, "agreement": "They agree on its sign, and span 0.27 eV (2% of ωB97M-V's).", "of_which_eV": {"zero-point": -0.42, "spin–orbit": 0.0}, "dissociation_energy_of_C3H8⁺_into_these_in_ωB97M-V_eV": 6.9}, {"dissociative attachment": "e⁻ + C3H8 → iPr⁻ + H", "eV": {"ωB97M-V": 4.42, "PBE0-D3(BJ)": 4.37, "r²SCAN-D4": 4.31, "B2GP-PLYP-D3(BJ)": 4.41, "CCSD(T)": 4.38}, "agreement": "They agree on its sign, and span 0.11 eV (2% of ωB97M-V's).", "of_which_eV": {"zero-point": -0.47, "spin–orbit": 0.0}}, {"dissociative attachment": "e⁻ + C3H8 → iPr + H⁻", "eV": {"ωB97M-V": 3.37, "PBE0-D3(BJ)": 3.38, "r²SCAN-D4": 3.21, "B2GP-PLYP-D3(BJ)": 3.55, "CCSD(T)": 3.43}, "agreement": "They agree on its sign, and span 0.34 eV (10% of ωB97M-V's).", "of_which_eV": {"zero-point": -0.42, "spin–orbit": 0.0}}, {"ion pair": "e⁻ + C3H8 → iPr⁺ + H⁻ + e⁻", "eV": {"ωB97M-V": 10.61, "PBE0-D3(BJ)": 10.75, "r²SCAN-D4": 10.63, "B2GP-PLYP-D3(BJ)": 10.88, "CCSD(T)": 10.85}, "agreement": "They agree on its sign, and span 0.27 eV (3% of ωB97M-V's).", "of_which_eV": {"zero-point": -0.41, "spin–orbit": 0.0}}]}, {"parts": [{"species": "nPr", "name": "propyl radical", "spins": {"nPr": "doublet", "nPr⁺": "singlet", "nPr⁻": "singlet"}, "in_ωB97M-V_eV": {"adiabatic ionisation energy, to nPr⁺ (rearranged)": 7.09, "adiabatic electron affinity": -0.07}, "notes": ["nPr⁺ has 1 stretched or broken C–H bond (1.97 Å) and 1 new C–H contact at a bonding distance (1.12 Å).", "In the search's def2-SVP, the lowest form with the neutral's bonds is a singlet 0.4 eV higher, which may not be a minimum."]}, {"species": "H", "name": "hydrogen atom", "spins": {"H": "doublet", "H⁺": "singlet", "H⁻": "singlet"}, "in_ωB97M-V_eV": {"adiabatic ionisation energy": 13.45, "adiabatic electron affinity": 0.76}}], "thresholds": [{"bond dissociation energy at 0 K": "C3H8 → nPr + H", "eV": {"ωB97M-V": 4.28, "PBE0-D3(BJ)": 4.14, "r²SCAN-D4": 4.06, "B2GP-PLYP-D3(BJ)": 4.2, "CCSD(T)": 4.29}, "agreement": "They agree on its sign, and span 0.23 eV (5% of ωB97M-V's).", "of_which_eV": {"zero-point": -0.42, "spin–orbit": 0.0}}, {"dissociative ionisation": "e⁻ + C3H8 → nPr⁺ (rearranged) + H + 2 e⁻", "eV": {"ωB97M-V": 11.37, "PBE0-D3(BJ)": 11.34, "r²SCAN-D4": 11.31, "B2GP-PLYP-D3(BJ)": 11.39, "CCSD(T)": 11.57}, "agreement": "They agree on its sign, and span 0.26 eV (2% of ωB97M-V's).", "of_which_eV": {"zero-point": -0.41, "spin–orbit": 0.0}, "dissociation_energy_of_C3H8⁺_into_these_in_ωB97M-V_eV": 0.69}, {"dissociative ionisation": "e⁻ + C3H8 → nPr + H⁺ + 2 e⁻", "eV": {"ωB97M-V": 17.74, "PBE0-D3(BJ)": 17.77, "r²SCAN-D4": 17.67, "B2GP-PLYP-D3(BJ)": 17.78, "CCSD(T)": 17.89}, "agreement": "They agree on its sign, and span 0.22 eV (1% of ωB97M-V's).", "of_which_eV": {"zero-point": -0.42, "spin–orbit": 0.0}, "dissociation_energy_of_C3H8⁺_into_these_in_ωB97M-V_eV": 7.05}, {"dissociative attachment": "e⁻ + C3H8 → nPr⁻ + H", "eV": {"ωB97M-V": 4.36, "PBE0-D3(BJ)": 4.32, "r²SCAN-D4": 4.27, "B2GP-PLYP-D3(BJ)": 4.34, "CCSD(T)": 4.31}, "agreement": "They agree on its sign, and span 0.09 eV (2% of ωB97M-V's).", "of_which_eV": {"zero-point": -0.46, "spin–orbit": 0.0}}, {"dissociative attachment": "e⁻ + C3H8 → nPr + H⁻", "eV": {"ωB97M-V": 3.52, "PBE0-D3(BJ)": 3.55, "r²SCAN-D4": 3.38, "B2GP-PLYP-D3(BJ)": 3.69, "CCSD(T)": 3.57}, "agreement": "They agree on its sign, and span 0.31 eV (9% of ωB97M-V's).", "of_which_eV": {"zero-point": -0.42, "spin–orbit": 0.0}}, {"ion pair": "e⁻ + C3H8 → nPr⁺ (rearranged) + H⁻ + e⁻", "eV": {"ωB97M-V": 10.61, "PBE0-D3(BJ)": 10.75, "r²SCAN-D4": 10.63, "B2GP-PLYP-D3(BJ)": 10.88, "CCSD(T)": 10.85}, "agreement": "They agree on its sign, and span 0.27 eV (3% of ωB97M-V's).", "of_which_eV": {"zero-point": -0.41, "spin–orbit": 0.0}}]}], "notes": ["In ωB97M-V the lowest dissociative ionisation here is e⁻ + C3H8 → nPr⁺ (rearranged) + H + 2 e⁻, at 11.37 eV. It's the lowest in the other methods too.", "Of the thresholds given, the lowest whose ion keeps its own bonds is e⁻ + C3H8 → iPr⁺ + H + 2 e⁻, at 11.37 eV.", "In ωB97M-V the lowest dissociative attachment here is e⁻ + C3H8 → iPr + H⁻, at 3.37 eV. It's the lowest in the other methods too."]}, "structures": [{"species": "C3H8", "spin": "singlet", "in_ωB97X-D3(BJ)": {"parts": [{"part": "CH3", "count": 1, "distances_Å": {"C–H": [1.093, 1.094, 1.094]}, "Hirshfeld_charge_e": 0.0}, {"part": "CH2", "count": 1, "distances_Å": {"C–C": 1.527, "C–H": [1.095, 1.095]}, "Hirshfeld_charge_e": -0.01}, {"part": "CH3", "count": 1, "distances_Å": {"C–C": 1.527, "C–H": [1.093, 1.094, 1.094]}, "Hirshfeld_charge_e": 0.0}], "zero_point_energy_eV": 2.832, "atoms_Å": "C 0.000 0.000 0.000; C -1.320 -0.767 -0.038; C -2.523 0.135 0.223; H 0.013 0.792 -0.756; H 0.149 0.472 0.976; H 0.853 -0.657 -0.188; H -1.297 -1.570 0.706; H -1.432 -1.254 -1.013; H -3.461 -0.426 0.193; H -2.448 0.612 1.205; H -2.584 0.931 -0.526"}}, {"species": "C3H8⁺", "spin": "doublet", "⟨S²⟩_in_ωB97M-V": 0.75, "starts_relaxed": {"by the learned potential": 32, "by DFT": 3}, "in_ωB97X-D3(BJ)": {"parts": [{"part": "CH3", "count": 1, "distances_Å": {"C–H": [1.086, 1.086, 1.116]}, "Hirshfeld_charge_e": 0.37, "Hirshfeld_spin": 0.37}, {"part": "CH2", "count": 1, "distances_Å": {"C–C": 1.592, "C–H": [1.087, 1.087]}, "Hirshfeld_charge_e": 0.26, "Hirshfeld_spin": 0.27}, {"part": "CH3", "count": 1, "distances_Å": {"C–C": 1.577, "C–H": [1.086, 1.086, 1.118]}, "Hirshfeld_charge_e": 0.37, "Hirshfeld_spin": 0.36}], "zero_point_energy_eV": 2.681, "atoms_Å": "C 0.000 0.000 0.000; C -1.290 -0.932 -0.048; C -2.252 0.187 0.509; H -0.035 0.834 -0.695; H 0.301 0.281 1.005; H 0.645 -0.822 -0.394; H -1.204 -1.781 0.625; H -1.539 -1.229 -1.063; H -3.136 -0.496 0.462; H -2.051 0.476 1.537; H -2.390 1.031 -0.160"}}], "notes_on_the_results": {"doubts": ["ωB97M-V is 0.39 eV from CCSD(T) for the vertical ionisation energy, so the main value is unsure."]}, "run_times": ["ωB97X-D3(BJ) relaxations of a neutral species, with its vibrations, and its single points in four functionals and with spin–orbit coupling, and its ions at that structure, its Hartree–Fock orbitals and its dipole in small fields, in PySCF, 6 runs (1 to 11 atoms): 6 to 352 s each on 4 vCPUs (AMD EPYC).", "CCSD(T) in a quadruple-zeta basis, in PySCF, 17 runs (1 to 11 atoms): 4 to 177 s each on 4 vCPUs (AMD EPYC, Intel Xeon).", "search over the ions' shapes, conformers and spins, with the learned potential OrbMol-v2, 5 runs (4 to 11 atoms): 24 to 96 s each on 4 vCPUs (AMD EPYC).", "ωB97X-D3(BJ) relaxations of a cation, with its vibrations, and its single points in four functionals and with spin–orbit coupling, in PySCF, 6 runs (1 to 11 atoms): 4 to 544 s each on 4 vCPUs (AMD EPYC, Intel Xeon).", "ωB97X-D3(BJ) relaxations of an anion, in PySCF (11 atoms): 24 s on 4 vCPUs (AMD EPYC).", "ωB97X-D3(BJ) relaxations of an anion, with its vibrations, and its single points in four functionals and with spin–orbit coupling, in PySCF, 5 runs (1 to 10 atoms): 4 to 319 s each on 4 vCPUs (AMD EPYC, Intel Xeon)."]}